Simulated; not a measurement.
{"formula": "MnIr3", "space_group": "Pm-3m", "property": "phonon-limited electrical resistivity", "method": {"name": "Harmonic phonons and their coupling to each spin's electrons by linear response in PBEsol, without spin–orbit coupling, and then the Boltzmann equation with the spins held in the ground state's order, whose result our own script scales to the converged plasma energies", "program": "dft", "known_error": "It leaves out magnons and disorder of the spins, and in our tests it gave 0.24 to 0.79 times the measured resistivities of seven magnets that are ordered at 300 K, and Fe's current a polarisation of 21%, against 77% measured in a film (arXiv:2412.20531)."}, "notes": ["Its metals are perfectly ordered here, and a real alloy of them may not be. The resistivity is the ordered model's. Scattering by disorder is left out, and can far outweigh the phonons', so the disordered alloy's may be many times higher.", "The mesh of phonons stands for a supercell 11 Å wide.", "The resistivity that is given without an axis is the inverse of the conductivity's mean over directions, any mean free path is a mean too, and each plasma energy a root mean square.", "Magnons and disorder of the spins are left out. They add to the resistivity and mix the two spins' currents, the more so the nearer the ordering temperature is, which isn't calculated here. Spin–orbit coupling, which mixes the spins, is left out too, and may matter with Ir.", "A magnet's phonons are interpolated plainly, with no correction from the mesh for the Fermi surface, which can put λ a fifth or more off.", "These numbers are for spins that are held in order, which can itself make directions differ. If the real crystal orders only below 300 K, or not at all, then at 300 K its current isn't polarised, and any disordered moments may scatter more than the phonons do.", "It's in PBEsol since we don't run r²SCAN's linear response on magnets.", "The remaining notes are on the crystal's structure and ground state.", "r²SCAN can give a metal moments that are too large, or that the real one lacks, and can choose the wrong order."], "caution": "Some of these results are doubtful; see the notes after them.", "values": {"resistivity_300K_microohm_cm": 19, "resistivity_by_axis_300K_microohm_cm": {"a": 18, "c": 24}, "current_weighted_mean_free_path_300K_nm": 4.2, "size_of_the_currents_spin_polarisation_percent": 0, "carriers_by_spin": {"each": {"plasma_energy_eV": 4.2, "states_at_fermi_level_per_eV_per_atom": 0.47, "electron_phonon_coupling_lambda": 0.6, "transport_electron_phonon_coupling": 0.59}}}, "structure": {"cell": {"a": 3.819}, "sites": [["Mn", "1a", 0, 0, 0], ["Ir", "3c", 0, 0.5, 0.5]], "relaxed_in": "r²SCAN", "starting_structure": "a calculated one from the Open Quantum Materials Database"}, "ground_state": {"method": "r²SCAN", "program": "dft", "energy_above_hull_meV_per_atom": 29, "magnetic_order": "antiferromagnetic"}, "notes_on_the_results": {"notes": ["The values aren't for the structure given, but for the one to which it relaxes again in PBEsol, where its volume is 3.6% smaller. The moments within its atoms' spheres are 33% below the ground state's.", "The two spins conduct alike along every direction, so the current isn't polarised.", "Any mean free path isn't scaled to the converged plasma energies, and its convergence wasn't checked. With an eighth of the points on the mesh for the Fermi surface, the resistivity differs by up to 2%. For any spin that carries much of the current, the full mesh's density of states is within 3% of the converged one. The phonons' own mesh wasn't refined. At q = (0.5, 0, 0), q = (0.5, 0, 0.25), q = (0.5, 0.5, 0) and q = (0.5, 0.5, 0.25) in the reciprocal axes of the cell that is given, where a distortion would double the magnetic cell, the phonons are merely interpolated, so an instability there could be missed.", "The remaining notes are on the crystal's structure and ground state.", "Another structure of this formula, one built by analogy with a form of FeIr₃, in space group I4/mmm, lies 13 meV per atom below the crystal.", "In its magnetic order, a distortion strains the crystal by up to 0.6%, which is averaged out in the structure that is given."]}, "run_times": {"this_property": ["PBEsol single point, 2 runs (8 atoms, spin-polarised): 8 s (72 k-points) and 15 s (784 k-points) on 4 vCPUs (AMD EPYC).", "PBEsol relaxation (8 atoms, 384 k-points, spin-polarised, 5 steps): 17 s on 4 vCPUs (AMD EPYC).", "PBEsol DFPT electron–phonon coupling with its ground state and Boltzmann resistivity (8 atoms, 486 k-points, 18-point q-mesh, 9,216-point fine k- and q-mesh, spin-polarised): 51 min on 60 vCPUs (Intel Xeon).", "Together these used 51 vCPU-hours."]}}